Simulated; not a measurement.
{"formula": "K2BaCdAs2", "space_group": "Pmc2_1", "property": "orbital make-up of the electronic states", "method": {"name": "r²SCAN+rVV10, with Löwdin's projections of the states", "program": "our DFT code", "known_error": "In our tests on 61 crystals, our DFT code and VASP agreed within 0.05 eV on a centre and 1 point on a share nine times in ten, but another choice of orbitals often changes a share by 10 to 60% of itself, and typically moves a centre by 0.1 eV, or by 0.3 for an early metal's d and 0.7 for a metal's p."}, "notes": ["Our DFT code projects the states on free atoms' orbitals, made orthogonal by Löwdin's method, and our own script averages over energy, so counts and shares are approximate.", "A shell's centre is the mean energy of the middle 80% of its filled states, over all its element's atoms, and its marks are the means around their 10% and 90% points. Its count includes its share of the bonds, so a formally empty shell has one too.", "In our tests against measurement (in arXiv:1505.05245 and arXiv:2007.11150), r²SCAN put the d states of Zn and Cd 1.6 to 3.2 eV too high.", "Energies are from the valence-band top, and states are counted down to −17 eV. A shell may have gaps between its marks, so its centre is a mean and needn't be a level. Weight in a distant band can pull a mark far out, and the centre too.", "The shares of the highest filled and the lowest empty state are means over any states that are degenerate with them. Those within 0.3 eV can differ, since a flatter band nearby can outweigh that state.", "The empty d shell of Ba is projected on for the shares, and not for the counts.", "The d shell of Ba is wide enough to take in part of the neighbours' states, so its weight in the filled states can be too high.", "These states are calculated without spin–orbit coupling, which would split Ba 5p."], "caution": "Some of these results are doubtful; see the notes after them.", "structure": {"cell": {"a": 4.768, "b": 9.362, "c": 8.092}, "sites": [["K", "2a", 0, 0.1631, 0], ["K", "2b", 0.5, 0.0751, 0.3272], ["Ba", "2a", 0, 0.4433, 0.3504], ["Cd", "2b", 0.5, 0.3183, 0.6932], ["As", "2a", 0, 0.1772, 0.608], ["As", "2b", 0.5, 0.3903, 0.0553]], "relaxed_in": "r²SCAN+rVV10", "starting_structure": "a calculated one, made by putting other elements into a structure from the Materials Project or the Crystallography Open Database and relaxing it with the learned potential PET-OMat"}, "values": {"filled_shells": {"K 3p": {"electrons_per_atom": 6.0, "centre_eV": -14.81, "lower_mark_eV": -15.2, "upper_mark_eV": -14.5}, "Ba 5p": {"electrons_per_atom": 6.0, "centre_eV": -12.99, "lower_mark_eV": -13.2, "upper_mark_eV": -12.2}, "Cd 4d": {"electrons_per_atom": 10.0, "centre_eV": -8.43, "lower_mark_eV": -8.9, "upper_mark_eV": -8.1}, "As 4s": {"electrons_per_atom": 1.8, "centre_eV": -9.41, "lower_mark_eV": -10.2, "upper_mark_eV": -7.5}, "As 4p": {"electrons_per_atom": 4.8, "centre_eV": -1.17, "lower_mark_eV": -3.0, "upper_mark_eV": -0.5}}, "shares_within_0.3_eV_of_the_valence_band_top_percent": {"As 4p": 86, "Ba 5d": 8, "Cd 4d": 1, "the rest": 6}, "shares_within_0.3_eV_of_the_conduction_band_bottom_percent": {"As 4p": 24, "As 4s": 17, "Ba 5d": 10, "the rest": 49}, "shares_of_the_highest_filled_state_percent": {"As 4p": 90, "Ba 5d": 5, "Cd 4d": 1, "the rest": 4}, "shares_of_the_lowest_empty_state_percent": {"As 4s": 21, "As 4p": 16, "Ba 5d": 7, "the rest": 56}}, "ground_state": {"method": "r²SCAN+rVV10", "program": "our DFT code", "energy_above_hull_meV_per_atom": 0, "magnetic_order": "none"}, "repeats": [{"of": "the analysis of the shells", "report": ["Our own script projected VASP's r²SCAN+rVV10 states of our DFT code's structure on free atoms' orbitals, made orthogonal by Löwdin's method, so counts and shares are approximate.", "Filled states per atom, of the shells that this analysis covers, with their centre, and in brackets their mean energies around the 10% and the 90% mark: K 3p, 6.0 electrons at −14.83 eV (−15.23 to −14.48); Ba 5p, 6.0 electrons at −12.98 eV (−13.20 to −12.21); Cd 4d, 10.0 electrons at −8.39 eV (−8.87 to −8.07); As 4s, 1.8 electrons at −9.42 eV (−10.21 to −7.53); As 4p, 4.8 electrons at −1.18 eV (−2.98 to −0.47).", "Energies are from the valence-band top, and states are counted down to −17 eV. A shell may have gaps between its marks, and a little weight in a distant band can pull either one far out.", "The highest energy at which K 3p holds most of the states is −14.45 eV, and the next band begins 1.10 eV above that. The highest energy at which Ba 5p holds most of the states is −12.65 eV, and the next band begins 2.60 eV above that."]}, {"of": "the analysis of the band edges", "report": ["Our own script projected VASP's r²SCAN+rVV10 states of our DFT code's structure on free atoms' orbitals, made orthogonal by Löwdin's method, so counts and shares are approximate.", "States within 0.3 eV of the valence-band top: 86% As 4p, 8% Ba 5d, 1% Cd 4d and 5% in other orbitals. The highest filled state itself is 90% As 4p, 5% Ba 5d, 1% Cd 4d and 4% in other orbitals. The d shell of Ba is wide enough to take in part of its neighbours' states, so its share can be too high.", "States within 0.3 eV of the conduction-band bottom: 24% As 4p, 17% As 4s, 10% Ba 5d and 49% in other orbitals. The band is so light there that few of the mesh's points lie near its edge, so these shares may be off by 10 points. The lowest empty state itself is 21% As 4s, 16% As 4p, 7% Ba 5d and 56% in other orbitals.", "The analysis covers only Ba 5d, Cd 4d, As 4s and As 4p, so any other shell, such as the s of K, Ba and Cd, counts among the other orbitals, however large its part."]}], "notes_on_the_results": {"notes": ["The highest energy at which K 3p holds most of the states is −14.43 eV, and the next band begins 1.10 eV above that. The highest energy at which Ba 5p holds most of the states is −12.68 eV, and the next band begins 2.60 eV above that.", "At the conduction-band bottom the band is so light that few k-points lie near it, so the shares within 0.3 eV of it may be off by 10 points.", "The rest of the states lies in shells that aren't named, such as most elements' outer s, or in no orbital, as between the atoms. At the conduction-band bottom it is so large that the named shells are a poor description. Most metals' empty p shells aren't projected on, so their neighbours' counts and shares take in part of that weight.", "The remaining notes are on the crystal's structure and ground state.", "In r²SCAN+rVV10, a gap as narrow as this crystal's is often half the real one, or less."]}, "run_times": {"this_property": ["Our DFT code, r²SCAN+rVV10 single point with density of states, 2 runs (12 atoms, 72 k-points, 504-point k-mesh for the density of states): 81 s to 1.8 min each on 16 vCPUs (Intel Xeon).", "Of these, the runs added for the analysis of the shells (methods run: r²SCAN+rVV10) used 29 vCPU-minutes.", "Of these, the runs added for the analysis of the band edges (methods run: r²SCAN+rVV10) used 22 vCPU-minutes.", "A calculation may also rest on runs that weren't added for it."]}}